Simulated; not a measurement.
{"formula": "SrSiO3", "space_group": "P2_1/c", "property": "lattice thermal conductivity", "of": {"temperature_K": 600}, "method": {"name": "the phonons' Boltzmann equation with three-phonon, four-phonon and isotope scattering, and wave-like tunnelling between branches, on forces from r²SCAN", "program": "The DFT code, phono3py 4.13 and FourPhonon 1.3, with our own scripts for the force constants", "known_error": "In our test of r²SCAN near 300 K on 7 crystals with such strongly damped phonons, it was typically a factor of 1.4 from the measured value, and mostly too low."}, "notes": ["The conductivity is a mean over directions, for the perfect lattice as it is at 0 K, whether or not that survives to this temperature.", "The force constants were fitted to the forces in 70 randomly displaced supercells, with Born charges found by perturbation theory with r²SCAN.", "The strongest bonds set the cubic forces' share, which says little of a loosely held atom.", "The carriers' medians are weighted by the heat that each mode carries, and that of the free path needn't be the product of the other two. These medians follow whichever modes still carry the heat, so more scattering can raise them.", "Branches are counted from the lowest at each wavevector.", "The phonons' mesh has 105 wavevectors, and a listed mode's share of the heat is that of all its equivalent wavevectors together. The modes nearest Γ also stand for the longer waves that the mesh misses, so their shares, and those of the lowest frequencies, depend on the mesh. The four-phonon rates are sampled at random, so the lifetime and share of a mode that is scattered mostly that way can be far off.", "Tunnelling between branches is in the conductivity, and is left out of the shares of the heat and of the medians.", "The grains' walls are taken to scatter every phonon. The values by axis within one grain have the bulk crystal's tunnelling.", "An element's sites are numbered in the order in which the structure lists them.", "Wavevectors q are in the reciprocal axes of the conventional cell.", "The remaining notes are on the crystal's structure and ground state.", "The measured crystal that matches it was made under high pressure, and may be only metastable at normal pressure.", "A real form can lie above another if it is made at high pressure or temperature. DFT can also misrank two forms, as r²SCAN puts rutile above anatase, and hcp Co above bcc.", "The gap in r²SCAN is typically 20 to 30% too narrow, by our tests."], "caution": "Some of these results are doubtful; see the notes after them.", "values": {"conductivity_W_per_m_K": 1.4, "conductivity_by_axis_W_per_m_K": {"a": 1.5, "b": 1.4, "c": 1.5}, "principal_conductivities_W_per_m_K": [1.3, 1.4, 1.6], "isotopically_pure_conductivity_W_per_m_K": 1.4, "conductivity_in_100_nm_grains_W_per_m_K": 1.3, "conductivity_by_axis_within_one_100_nm_grain_W_per_m_K": {"a": 1.4, "b": 1.2, "c": 1.3}, "frequency_below_which_heat_is_carried_in_100_nm_grains_cm-1": {"50%": 58, "90%": 280}, "percent_of_heat_by_the_lowest_three_branches_in_100_nm_grains": 59, "lattice_thermal_diffusivity_mm2_per_s": 0.52, "isochoric_heat_capacity_MJ_per_m3_K": 2.69, "heat_carriers": {"median_free_path_nm": 11, "median_speed_km_per_s": 3.0, "median_lifetime_ps": 3.3, "percent_of_heat_capacity_that_carries_half_the_heat": 0.38}, "frequency_below_which_heat_is_carried_cm-1": {"50%": 55, "90%": 210}, "percent_of_heat_by_frequency_cm-1": {"0 to 50": 45, "50 to 100": 32, "100 to 150": 8, "150 to 200": 4, "200 to 250": 1, "250 to 300": 1, "300 to 350": 1, "350 to 400": 1, "400 to 450": 0, "450 to 500": 2, "over 500": 4}, "percent_of_heat_by_branch": {"1": 26, "2": 27, "3": 11, "4": 8, "5": 3, "6": 1, "7 to 120": 24}, "modes_that_carry_the_most_heat": [{"branch": 2, "at": "q = (1/5, 1/7, −1/3)", "equivalent_wavevectors": 4, "frequency_cm-1": 42, "speed_km_per_s": 3.1, "lifetime_ps": 9.0, "percent_of_heat": 4.8}, {"branch": 3, "at": "q = (1/5, 0, 0)", "equivalent_wavevectors": 2, "frequency_cm-1": 58, "speed_km_per_s": 5.4, "lifetime_ps": 4.0, "percent_of_heat": 4.1}, {"branch": 1, "at": "q = (0, 1/7, 0)", "equivalent_wavevectors": 2, "frequency_cm-1": 24, "speed_km_per_s": 3.1, "lifetime_ps": 15, "percent_of_heat": 4.0}, {"branch": 1, "at": "q = (0, 0, 1/3)", "equivalent_wavevectors": 2, "frequency_cm-1": 28, "speed_km_per_s": 2.8, "lifetime_ps": 14, "percent_of_heat": 3.7}, {"branch": 3, "at": "q = (0, 1/7, 0)", "equivalent_wavevectors": 2, "frequency_cm-1": 45, "speed_km_per_s": 5.3, "lifetime_ps": 4.7, "percent_of_heat": 3.6}, {"branch": 2, "at": "q = (0, 0, 1/3)", "equivalent_wavevectors": 2, "frequency_cm-1": 29, "speed_km_per_s": 3.0, "lifetime_ps": 11, "percent_of_heat": 3.6}, {"branch": 1, "at": "q = (1/5, 1/7, 0)", "equivalent_wavevectors": 4, "frequency_cm-1": 40, "speed_km_per_s": 2.9, "lifetime_ps": 7.2, "percent_of_heat": 3.4}, {"branch": 4, "at": "q = (1/5, 0, −1/3)", "equivalent_wavevectors": 2, "frequency_cm-1": 64, "speed_km_per_s": 5.3, "lifetime_ps": 3.3, "percent_of_heat": 3.1}], "heat_capacity_weighted_anharmonic_linewidth_percent_of_frequency": 5.0, "cubic_forces_at_classical_thermal_displacements_percent_of_harmonic": 20, "four_phonon_percent_of_heat_carrying_phonons_scattering": 18, "tunnelling_percent_of_conductivity": 41}, "structure": {"cell": {"a": 7.476, "b": 6.079, "c": 13.487, "beta": 117}, "sites": [["Sr", "4e", 0.2151, 0.0994, 0.1256], ["Sr", "4e", 0.2565, 0.5907, 0.3404], ["Si", "4e", 0.1586, 0.0881, 0.4081], ["Si", "4e", 0.4505, 0.6498, 0.1183], ["O", "4e", 0.0122, 0.6163, 0.8529], ["O", "4e", 0.0564, 0.176, 0.8997], ["O", "4e", 0.3072, 0.0898, 0.3441], ["O", "4e", 0.318, 0.0596, 0.5422], ["O", "4e", 0.3979, 0.629, 0.5471], ["O", "4e", 0.4333, 0.6737, 0.2312]], "relaxed_in": "r²SCAN", "starting_structure": "a measured one from the Crystallography Open Database"}, "ground_state": {"method": "r²SCAN", "program": "dft", "energy_above_hull_meV_per_atom": 26, "magnetic_order": "none"}, "notes_on_the_results": {"notes": ["The direction of the lowest principal value lies 25° from the normal to a and b.", "The conductivity would be 16% higher without four-phonon scattering, and unchanged in the relaxation-time approximation.", "Our own correction for the longest sound waves, which phono3py's mesh samples poorly, gives 13% of the conductivity.", "Tunnelling isn't calculated again for the mean values without four-phonon scattering, with one isotope of each element and in grains, but is held at 0.57 W/(m K).", "By the fitted force constants, the lowest optical mode at Γ is 56 cm⁻¹, moving the atoms mostly along b, with 59% of its kinetic energy on Sr (37% on Sr1 and 22% on Sr2), 26% on O and 15% on Si; and the lowest mode of the waves that double the cell, at q = (0, 0, 1/2), is 38 cm⁻¹, with 58% of its kinetic energy on Sr (29% on Sr2 and 29% on Sr1), 26% on O and 16% on Si. Under 40 cm⁻¹ the fit can be off by tens of cm⁻¹, and can hide a weak instability.", "At 600 K its phonons are strongly damped. Heat then also shifts their frequencies, which is left out, and can change the value by a third or more.", "A separate calculation of its harmonic spectrum, by frozen waves, found no imaginary mode at its own wavevectors.", "The remaining notes are on the crystal's structure and ground state.", "The crystal lies 26 meV per atom above another structure of this formula, a measured one (COD 2006166) in space group C2/c."]}, "run_times": {"this_property": ["Drawing of randomly displaced supercells: 5 s on 4 vCPUs (Intel Xeon).", "r²SCAN single point, 74 runs: from 9 s (120 atoms, 2 k-points) to 82 s (200 atoms, 6 k-points) on 16 vCPUs (AMD EPYC), summing to 28 min.", "r²SCAN DFPT permittivity and Born charges with their ground state (40 atoms, 18 k-points, further k-points of its own for the field's response): 40 s on 16 vCPUs (AMD EPYC).", "phono3py and FourPhonon, phonon Boltzmann transport with three-phonon scattering and randomly sampled four-phonon processes, after a fit of force constants to given forces (40 atoms, 105 three-phonon q-points): 12 min on 16 vCPUs (AMD EPYC).", "Together these used 11 vCPU-hours."]}}